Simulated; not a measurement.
{"formula": "Sc4Pt2In", "space_group": "P6_3/mmc", "property": "electric field gradients and quadrupole couplings", "method": {"name": "r²SCAN", "program": "dft", "known_error": "These runs use's own PAW data, which differ from the ground state's."}, "notes": ["The gradients are for atoms at rest. Vzz is the tensor's principal value of largest size. A coupling is the size of eQVzz/h, for the isotope's tabulated quadrupole moment Q (Stone, IAEA, INDC(NDS)-0833, 2021). A site's number counts its element's sites in the structure's order.", "Spin–orbit coupling is left out, which can move the gradients at and beside Pt and In. In our tests it moved some heavy elements' by next to nothing, and Bi's in Bi₂Se₃ by over half.", "We haven't compared a gradient at Pt with measurement, so the known error doesn't cover it."], "caution": "Some of these results are doubtful; see the notes after them.", "structure": {"cell": {"a": 4.776, "c": 14.316}, "sites": [["Sc", "2a", 0, 0, 0], ["Sc", "2c", "1/3", "2/3", 0.25], ["Sc", "4f", "1/3", "2/3", 0.6292], ["Pt", "4f", "1/3", "2/3", 0.0591], ["In", "2b", 0, 0, 0.25]], "relaxed_in": "r²SCAN", "starting_structure": "a calculated one from the Alexandria database"}, "values": {"sites": {"Sc1": {"Vzz_1e21_V_per_m2": 5.37, "asymmetry": 0.0, "isotope": "45Sc", "quadrupole_coupling_size_MHz": 28.6, "highest_NQR_line_MHz": 6.12}, "Sc2": {"Vzz_1e21_V_per_m2": -2.55, "asymmetry": 0.0, "isotope": "45Sc", "quadrupole_coupling_size_MHz": 13.6, "highest_NQR_line_MHz": 2.91}, "Sc3": {"Vzz_1e21_V_per_m2": -1.68, "asymmetry": 0.0, "isotope": "45Sc", "quadrupole_coupling_size_MHz": 8.96, "highest_NQR_line_MHz": 1.92}, "Pt": {"Vzz_1e21_V_per_m2": 12.4, "asymmetry": 0.0, "Vzz_axis": "along c (towards a neighbouring Sc)"}, "In": {"Vzz_1e21_V_per_m2": 19.7, "asymmetry": 0.0, "isotope": "115In", "quadrupole_coupling_size_MHz": 368, "highest_NQR_line_MHz": 61.3}}}, "ground_state": {"method": "r²SCAN", "program": "dft", "energy_above_hull_meV_per_atom": 79, "magnetic_order": "none"}, "notes_on_the_results": {"notes": ["By Löwdin's projections in the DFT code, Pt's d orbitals hold 9.01 electrons, and dxy + dx²−y² − (dxz + dyz)/2 − dz² is +0.02, with z along the axis of Vzz. These counts move charge from anions to cations, so they compare only between sites with like neighbours, and to about 0.03 electron. A positive imbalance makes Vzz more positive, but uneven p orbitals, which aren't counted, often outweigh it.", "The gradient at Pt is what is left of large parts that cancel.", "At Sc1, Sc2, Sc3 and In, a coarser mesh of k-points may change the gradient by up to a quarter, or by 0.04 × 10²¹ V/m² where it is small."]}, "run_times": {"this_property": ["r²SCAN single point with electric field gradients (14 atoms, 845 k-points): 98 s on 4 vCPUs (Intel Xeon).", "r²SCAN single point with electric field gradients on a coarser k-mesh as a check (14 atoms, 484 k-points): 78 s on 4 vCPUs (Intel Xeon).", "r²SCAN single point (14 atoms, 484 k-points): 47 s on 4 vCPUs (Intel Xeon).", "Together these used 15 vCPU-minutes."]}}